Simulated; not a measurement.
{"material": "BaTiO₃/AgNb₀.₂₅Sb₀.₇₅O₃ on SrTiO₃(001)", "family": "junctions of perovskite oxides", "design": {"substrate": "SrTiO3", "face": "001", "first": "BaTiO3", "second": "AgNb0.25Sb0.75O3"}, "junction": "BaTiO₃/AgNb₀.₂₅Sb₀.₇₅O₃ on SrTiO₃(001)", "structure": "perovskite", "substrate": "SrTiO₃", "face": "(001)", "method": {"program": "dft", "version": "0.2.0 for most permittivities and relaxations of superlattices", "settings": "PAW at 520 eV. Each layer is relaxed in r²SCAN as a strained bulk crystal. Its band edges are those of a dielectric-dependent hybrid, which is PBE0 with its share of exact exchange set once to the inverse of the layer's electronic permittivity in r²SCAN. r²SCAN adds the shifts from a finer k-mesh and from spin–orbit coupling. The potentials at the atoms of an r²SCAN superlattice line up the two layers, whose middles are held while the interfaces relax, and the barriers are the mean of its two interfaces'."}, "check_against_measurements": {"summary": "The barrier for holes was compared with five measured junctions (Schafranek et al., 2011; Treske et al., 2015; Baniecki et al., 2017; Kim et al., 2019; Hoffmann et al., 2026), which are too few for a verdict. Two of the five are photoemission values that their authors think 0.3 and 0.4 eV too small, and two more junctions were left out since laboratories disagree. Its mean error was 0.58 eV in a value, more than the measured values' mean size of 0.34 eV, and 0.43 eV in a change between two junctions, which beats predicting no change (0.73 eV) only through one of the five. Two barriers calculated as 1.1 eV were measured as 0.16 and 0.30 eV, and one calculated as −0.54 eV as 0.15 eV. HSE06, which hadn't been chosen beforehand, did better on the same five, with 0.37 eV in a value and 0.16 eV in a change. The barrier for electrons did worse than predicting no change, with a mean error of 1.2 eV on six junctions, whose values were derived from valence offsets and gaps, or from tunnelling fits that their authors call underestimates (Kim et al., 2017 and 2019; Cho et al., 2021). Alloys and the gaps are unchecked.", "properties": {"barrier for holes": {"bar": "missed, with too few cases, an error in a change of 0.43 eV, against a bar of 0.35 and 0.73 for predicting no change, and an error in a value of 0.58 eV, against a bar of 0.17", "least_change_taken_as_resolved": "0.75 eV"}}, "failed": {"barrier for electrons": "an error in a change of 0.83 eV, against a bar of 0.13 and 0.27 for predicting no change"}}, "warnings": "An alloy is one small ordered cell, the interfaces are undoped, and the atoms don't vibrate. Whether a layer could be grown, or would relax its strain, separate or take another structure, is untested. Each bulk layer keeps a centre of inversion, so a ferroelectric is calculated unpolarised. The superlattice's free planes can polarise. In five junctions with a titanate, barring their moves in the plane changed the r²SCAN line-up by up to 0.05 eV. Relaxed in the DFT code's r²SCAN, eleven alloys' lattice constants lay from 0.1% below to 0.8% above the interpolated ones, so an alloy's strains can be out by that much. Two B cations in equal amounts are in rock-salt order, whose gap may be far from a random alloy's. The layers share an AO plane at one interface and a BO₂ plane at the other, and the barriers are the mean of the two. Those planes leave no charge even where the cations' valences differ, so any electron gas is left out.", "definitions": "The barrier for electrons is the second layer's conduction edge less the first's, and that for holes is the first's valence edge less the second's. Of the four methods, the last is the result, and the only one that the check against measurements speaks of. The substrate only sets the lattice in the plane. Strain is positive under tension, against a lattice that in an alloy is interpolated linearly between calculated ones.", "barriers_from_the_first_layer_into_the_second_eV": {"r²SCAN": {"electrons": -0.554, "holes": -0.42}, "HSE06": {"electrons": -0.758, "holes": -0.232}, "dielectric-dependent hybrid": {"electrons": -0.692, "holes": -0.183}, "that hybrid with spin–orbit coupling": {"electrons": -0.677, "holes": -0.236}}, "calculated_alignment": "straddling (type I)", "layers": [{"material": "BaTiO₃", "is_an_ordered_model_of_an_alloy": false, "strains_along_the_cell_vectors_in_the_plane_percent": [-2.21, -2.21], "principal_strains_in_the_plane_percent": [-2.21, -2.21], "strain_along_the_growth_percent": 1.7, "mean_bonds_A": {"Ti–O": 1.979}, "mean_B_O_B_angles_degrees": {"in the plane": 180.0, "across the plane": 180.0}, "electronic_permittivity_r2scan": 6.0, "share_of_exact_exchange": 0.167, "orbitals_of_the_edges_r2scan": {"valence": {"O 2p": 1.0}, "conduction": {"Ti 3d": 1.0}}, "gap_eV": {"r²SCAN": 2.156, "HSE06": 3.223, "dielectric-dependent hybrid": 3.214, "that hybrid with spin–orbit coupling": 3.203}, "structure_before_relaxing_A": {"symbols": ["O", "O", "O", "O", "O", "O", "O", "O", "O", "O", "O", "O", "Ti", "Ti", "Ti", "Ti", "Ba", "Ba", "Ba", "Ba"], "cell": [[5.524, 0.0, 0.0], [0.0, 5.524, 0.0], [0.0, 0.0, 8.095968]], "positions": [[1.2429, 1.5191, -0.202422], [4.0049, 1.2429, 0.202422], [1.5191, 4.2811, -0.202422], [4.2811, 4.0049, 0.202422], [0.276169, 0.0, 2.023992], [2.485831, 2.762, 2.023992], [1.2429, 1.5191, 4.250406], [4.0049, 1.2429, 3.845562], [1.5191, 4.2811, 4.250406], [4.2811, 4.0049, 3.845562], [-0.276169, 0.0, 6.071976], [3.038169, 2.762, 6.071976], [0.0, 0.0, 0.0], [2.762, 2.762, 0.0], [0.0, 0.0, 4.047984], [2.762, 2.762, 4.047984], [2.762, 0.0, 2.023992], [0.0, 2.762, 2.023992], [2.762, 0.0, 6.071976], [0.0, 2.762, 6.071976]]}, "structure_after_relaxing_A": {"symbols": ["O", "O", "O", "O", "O", "O", "O", "O", "O", "O", "O", "O", "Ti", "Ti", "Ti", "Ti", "Ba", "Ba", "Ba", "Ba"], "cell": [[5.524, 0.0, 0.0], [0.0, 5.524, 0.0], [0.0, 0.0, 8.123792]], "positions": [[1.380992, 1.381013, 8.123798], [4.142992, 1.380987, -5e-06], [1.381008, 4.143013, 8.123798], [4.143008, 4.142987, -5e-06], [5e-06, 1.4e-05, 2.030948], [2.761995, 2.762014, 2.030948], [1.380992, 1.381013, 4.061891], [4.142992, 1.380987, 4.061901], [1.381008, 4.143013, 4.061891], [4.143008, 4.142987, 4.061901], [5.523995, -1.4e-05, 6.092844], [2.762005, 2.761986, 6.092844], [0.0, 0.0, 0.0], [2.762, 2.762, 0.0], [0.0, 0.0, 4.061896], [2.762, 2.762, 4.061896], [2.76201, 2.3e-05, 2.030948], [-1e-05, 2.762023, 2.030948], [2.76199, -2.3e-05, 6.092844], [1e-05, 2.761977, 6.092844]]}}, {"material": "AgNb₀.₂₅Sb₀.₇₅O₃", "is_an_ordered_model_of_an_alloy": true, "strains_along_the_cell_vectors_in_the_plane_percent": [-0.11, -0.11], "principal_strains_in_the_plane_percent": [-0.11, -0.11], "strain_along_the_growth_percent": -0.11, "mean_bonds_A": {"Nb–O": 1.99, "Sb–O": 1.992}, "mean_B_O_B_angles_degrees": {"in the plane": 157.7, "across the plane": 157.6}, "electronic_permittivity_r2scan": 5.43, "share_of_exact_exchange": 0.184, "orbitals_of_the_edges_r2scan": {"valence": {"O 2p": 0.461, "Ag 4d": 0.535}, "conduction": {"O 2s": 0.226, "O 2p": 0.251, "Nb 5s": 0.034, "Nb 4d": 0.011, "Sb 5s": 0.297, "Ag 5s": 0.157, "Ag 4d": 0.017}}, "gap_eV": {"r²SCAN": 1.182, "HSE06": 2.233, "dielectric-dependent hybrid": 2.339, "that hybrid with spin–orbit coupling": 2.29}, "structure_before_relaxing_A": {"symbols": ["O", "O", "O", "O", "O", "O", "O", "O", "O", "O", "O", "O", "Nb", "Sb", "Sb", "Sb", "Ag", "Ag", "Ag", "Ag"], "cell": [[5.524, 0.0, 0.0], [0.0, 5.524, 0.0], [0.0, 0.0, 7.825095]], "positions": [[1.2429, 1.5191, -0.195642], [4.0049, 1.2429, 0.195642], [1.5191, 4.2811, -0.195642], [4.2811, 4.0049, 0.195642], [0.276179, 0.0, 1.956274], [2.485821, 2.762, 1.956274], [1.2429, 1.5191, 4.10819], [4.0049, 1.2429, 3.716905], [1.5191, 4.2811, 4.10819], [4.2811, 4.0049, 3.716905], [-0.276179, 0.0, 5.868821], [3.038179, 2.762, 5.868821], [0.0, 0.0, 0.0], [2.762, 2.762, 0.0], [0.0, 0.0, 3.912548], [2.762, 2.762, 3.912548], [2.762, 0.0, 1.956274], [0.0, 2.762, 1.956274], [2.762, 0.0, 5.868821], [0.0, 2.762, 5.868821]]}, "structure_after_relaxing_A": {"symbols": ["O", "O", "O", "O", "O", "O", "O", "O", "O", "O", "O", "O", "Nb", "Sb", "Sb", "Sb", "Ag", "Ag", "Ag", "Ag"], "cell": [[5.524, 0.0, 0.0], [0.0, 5.524, 0.0], [-0.008597, -0.070763, 7.811499]], "positions": [[1.531868, 1.160253, 7.565945], [4.287981, 1.535094, 0.256894], [1.227422, 3.918144, 7.554605], [3.983535, 4.292984, 0.245554], [0.352313, -0.017164, 1.962878], [2.340999, 2.764116, 1.957548], [1.150538, 1.572541, 4.199329], [3.9073, 1.119403, 3.604684], [1.608103, 4.333834, 4.206815], [4.364865, 3.880696, 3.61217], [5.16309, -0.053599, 5.848621], [3.174404, 2.689121, 5.85395], [0.0, -0.0, 0.0], [2.762, 2.762, 0.0], [-0.004299, -0.035381, 3.905749], [2.757701, 2.726619, 3.905749], [2.742411, -0.045436, 1.937366], [-0.011474, 2.722504, 1.93086], [2.772992, -0.025327, 5.874133], [0.002877, 2.730734, 5.880638]]}}], "superlattice": {"thicknesses_A": {"AgNb₀.₂₅Sb₀.₇₅O₃": 21.5, "BaTiO₃": 26.4}, "atoms_held": [1, 3, 6, 8, 11, 14, 17, 20, 23, 26, 29, 31, 34, 36, 39, 42, 45, 48, 51, 53, 56, 59, 63, 66, 70, 73, 76, 79, 82, 85, 89, 92, 95, 98, 102, 105, 108, 111, 115, 118], "structure_before_relaxing_A": {"symbols": ["O", "O", "O", "O", "O", "O", "O", "O", "O", "O", "O", "O", "O", "O", "O", "O", "O", "O", "O", "O", "O", "O", "O", "O", "O", "O", "O", "O", "O", "O", "O", "O", "O", "Nb", "Nb", "Nb", "Sb", "Sb", "Sb", "Sb", "Sb", "Sb", "Sb", "Sb", "Ag", "Ag", "Ag", "Ag", "Ag", "Ag", "Ag", "Ag", "Ag", "Ag", "Ag", "O", "O", "O", "O", "O", "O", "O", "O", "O", "O", "O", "O", "O", "O", "O", "O", "O", "O", "O", "O", "O", "O", "O", "O", "O", "O", "O", "O", "O", "O", "O", "O", "O", "O", "O", "O", "O", "O", "O", "Ti", "Ti", "Ti", "Ti", "Ti", "Ti", "Ti", "Ti", "Ti", "Ti", "Ti", "Ti", "Ti", "Ba", "Ba", "Ba", "Ba", "Ba", "Ba", "Ba", "Ba", "Ba", "Ba", "Ba", "Ba", "Ba"], "cell": [[5.524, 0.0, 0.0], [0.0, 5.524, 0.0], [-0.023642, -0.194598, 47.883946]], "positions": [[1.516823, 1.036418, 47.638392], [1.531868, 1.160253, 7.565945], [1.523271, 1.08949, 15.377444], [4.279384, 1.464331, 8.068393], [4.270787, 1.393568, 15.879892], [1.212377, 3.794309, 47.627052], [1.227422, 3.918144, 7.554605], [1.218825, 3.847381, 15.366104], [3.974938, 4.222221, 8.057053], [3.966341, 4.151458, 15.868552], [0.352313, 5.506836, 1.962878], [0.343716, 5.436073, 9.774377], [0.335119, 5.36531, 17.585876], [2.340999, 2.764116, 1.957548], [2.332402, 2.693353, 9.769047], [2.323805, 2.62259, 17.580546], [1.150538, 1.572541, 4.199329], [1.141941, 1.501778, 12.010828], [1.133344, 1.431015, 19.822327], [3.9073, 1.119403, 3.604684], [3.898703, 1.04864, 11.416183], [3.890106, 0.977877, 19.227682], [1.608103, 4.333834, 4.206815], [1.599506, 4.263071, 12.018314], [1.590909, 4.192308, 19.829813], [4.364865, 3.880696, 3.61217], [4.356268, 3.809933, 11.423669], [4.347671, 3.73917, 19.235168], [5.16309, 5.470401, 5.848621], [5.154493, 5.399638, 13.66012], [3.174404, 2.689121, 5.85395], [3.165807, 2.618358, 13.665449], [3.15721, 2.547595, 21.476948], [0.0, -0.0, 0.0], [5.515403, 5.453237, 7.811499], [5.506806, 5.382474, 15.622998], [2.753403, 2.691237, 7.811499], [2.744806, 2.620474, 15.622998], [5.519701, 5.488619, 3.905749], [5.511104, 5.417856, 11.717248], [5.502507, 5.347093, 19.528747], [2.757701, 2.726619, 3.905749], [2.749104, 2.655856, 11.717248], [2.740507, 2.585093, 19.528747], [2.742411, 5.478564, 1.937366], [2.733814, 5.407801, 9.748865], [2.725217, 5.337038, 17.560364], [5.512526, 2.722504, 1.93086], [5.503929, 2.651741, 9.742359], [5.495332, 2.580978, 17.553858], [2.772992, 5.498673, 5.874133], [2.764395, 5.42791, 13.685632], [0.002877, 2.730734, 5.880638], [-0.00572, 2.659971, 13.692137], [5.509683, 2.589208, 21.503636], [1.35735, 1.186415, 23.512576], [1.35735, 1.186415, 31.636368], [1.35735, 1.186415, 39.76016], [4.11935, 1.186389, 23.512565], [4.11935, 1.186389, 31.636357], [4.11935, 1.186389, 39.760149], [4.11935, 1.186389, 47.883941], [1.357366, 3.948415, 23.512576], [1.357366, 3.948415, 31.636368], [1.357366, 3.948415, 39.76016], [4.119366, 3.948389, 23.512565], [4.119366, 3.948389, 31.636357], [4.119366, 3.948389, 39.760149], [4.119366, 3.948389, 47.883941], [5.500363, 5.329416, 25.543518], [5.500363, 5.329416, 33.66731], [5.500363, 5.329416, 41.791102], [2.738353, 2.567416, 25.543518], [2.738353, 2.567416, 33.66731], [2.738353, 2.567416, 41.791102], [1.35735, 1.186415, 27.574461], [1.35735, 1.186415, 35.698253], [1.35735, 1.186415, 43.822045], [4.11935, 1.186389, 27.574471], [4.11935, 1.186389, 35.698263], [4.11935, 1.186389, 43.822055], [1.357366, 3.948415, 27.574461], [1.357366, 3.948415, 35.698253], [1.357366, 3.948415, 43.822045], [4.119366, 3.948389, 27.574471], [4.119366, 3.948389, 35.698263], [4.119366, 3.948389, 43.822055], [5.500353, 5.329388, 21.481622], [5.500353, 5.329388, 29.605414], [5.500353, 5.329388, 37.729206], [5.500353, 5.329388, 45.852998], [2.738363, 2.567388, 29.605414], [2.738363, 2.567388, 37.729206], [2.738363, 2.567388, 45.852998], [5.500358, 5.329402, 23.51257], [5.500358, 5.329402, 31.636362], [5.500358, 5.329402, 39.760154], [2.738358, 2.567402, 23.51257], [2.738358, 2.567402, 31.636362], [2.738358, 2.567402, 39.760154], [2.762, 2.762, -0.0], [5.500358, 5.329402, 27.574466], [5.500358, 5.329402, 35.698258], [5.500358, 5.329402, 43.82205], [2.738358, 2.567402, 27.574466], [2.738358, 2.567402, 35.698258], [2.738358, 2.567402, 43.82205], [2.738368, 5.329425, 25.543518], [2.738368, 5.329425, 33.66731], [2.738368, 5.329425, 41.791102], [5.500348, 2.567425, 25.543518], [5.500348, 2.567425, 33.66731], [5.500348, 2.567425, 41.791102], [2.738348, 5.329379, 21.481622], [2.738348, 5.329379, 29.605414], [2.738348, 5.329379, 37.729206], [2.738348, 5.329379, 45.852998], [5.500368, 2.567379, 29.605414], [5.500368, 2.567379, 37.729206], [5.500368, 2.567379, 45.852998]]}, "structure_after_relaxing_A": {"symbols": ["O", "O", "O", "O", "O", "O", "O", "O", "O", "O", "O", "O", "O", "O", "O", "O", "O", "O", "O", "O", "O", "O", "O", "O", "O", "O", "O", "O", "O", "O", "O", "O", "O", "Nb", "Nb", "Nb", "Sb", "Sb", "Sb", "Sb", "Sb", "Sb", "Sb", "Sb", "Ag", "Ag", "Ag", "Ag", "Ag", "Ag", "Ag", "Ag", "Ag", "Ag", "Ag", "O", "O", "O", "O", "O", "O", "O", "O", "O", "O", "O", "O", "O", "O", "O", "O", "O", "O", "O", "O", "O", "O", "O", "O", "O", "O", "O", "O", "O", "O", "O", "O", "O", "O", "O", "O", "O", "O", "O", "Ti", "Ti", "Ti", "Ti", "Ti", "Ti", "Ti", "Ti", "Ti", "Ti", "Ti", "Ti", "Ti", "Ba", "Ba", "Ba", "Ba", "Ba", "Ba", "Ba", "Ba", "Ba", "Ba", "Ba", "Ba", "Ba"], "cell": [[5.524, 0.0, 0.0], [0.0, 5.524, 0.0], [-0.023642, -0.194598, 47.883946]], "positions": [[1.399618, 1.201041, 47.752142], [1.531868, 1.160253, 7.565945], [1.542107, 1.063176, 15.362975], [4.279384, 1.464331, 8.068393], [4.30219, 1.422066, 15.829503], [1.368383, 3.931877, 47.754082], [1.227422, 3.918144, 7.554605], [1.194396, 3.81948, 15.42073], [3.974938, 4.222221, 8.057053], [3.938148, 4.166402, 15.877889], [0.310725, 5.546074, 2.005704], [0.343716, 5.436073, 9.774377], [0.249776, 5.435579, 17.578528], [2.451631, 2.788628, 2.007921], [2.332402, 2.693353, 9.769047], [2.382421, 2.462728, 17.570398], [1.134254, 1.589936, 4.199645], [1.141941, 1.501778, 12.010828], [1.123173, 1.434161, 19.842699], [3.879762, 1.090324, 3.634122], [3.898703, 1.04864, 11.416183], [3.86928, 0.934048, 19.38521], [1.628737, 4.347441, 4.208416], [1.599506, 4.263071, 12.018314], [1.621209, 4.205484, 19.553349], [4.3962, 3.850926, 3.636862], [4.356268, 3.809933, 11.423669], [4.355929, 3.722159, 19.287301], [5.16318, 5.469851, 5.861464], [5.154493, 5.399638, 13.66012], [3.183562, 2.689351, 5.872341], [3.165807, 2.618358, 13.665449], [2.941769, 2.611369, 21.486256], [-0.015995, -0.034629, 0.039713], [5.515403, 5.453237, 7.811499], [5.500582, 5.393832, 15.622953], [2.753403, 2.691237, 7.811499], [2.746198, 2.61563, 15.616519], [5.519187, 5.484502, 3.930241], [5.511104, 5.417856, 11.717248], [5.516389, 5.338464, 19.530651], [2.763831, 2.721965, 3.946098], [2.749104, 2.655856, 11.717248], [2.737418, 2.575769, 19.518944], [2.774228, 5.454536, 1.883797], [2.733814, 5.407801, 9.748865], [2.725336, 5.350887, 17.542552], [5.48948, 2.689406, 1.882487], [5.503929, 2.651741, 9.742359], [5.508293, 2.59825, 17.563229], [2.771508, 5.498771, 5.886088], [2.764395, 5.42791, 13.685632], [0.011406, 2.731804, 5.891609], [-0.00572, 2.659971, 13.692137], [5.504163, 2.605897, 21.709844], [1.366594, 1.146806, 23.53112], [1.35735, 1.186415, 31.636368], [1.345878, 1.175927, 39.746495], [4.133295, 1.152897, 23.588786], [4.11935, 1.186389, 31.636357], [4.127083, 1.176008, 39.749763], [4.133901, 1.249619, 47.951096], [1.37421, 3.907116, 23.544437], [1.357366, 3.948415, 31.636368], [1.345755, 3.957102, 39.746313], [4.103334, 3.940984, 23.618752], [4.119366, 3.948389, 31.636357], [4.126933, 3.957288, 39.749581], [4.085526, 3.971627, 47.945456], [5.523628, 5.334343, 25.559862], [5.500363, 5.329416, 33.66731], [5.503889, 5.327985, 41.819235], [2.734198, 2.561373, 25.567534], [2.738353, 2.567416, 33.66731], [2.730902, 2.566785, 41.706753], [1.361628, 1.195998, 27.599232], [1.35735, 1.186415, 35.698253], [1.348638, 1.181873, 43.819031], [4.125212, 1.194363, 27.59006], [4.11935, 1.186389, 35.698263], [4.119698, 1.179672, 43.792008], [1.362493, 3.95768, 27.595409], [1.357366, 3.948415, 35.698253], [1.350373, 3.952867, 43.820514], [4.126173, 3.957385, 27.587371], [4.119366, 3.948389, 35.698263], [4.122207, 3.950679, 43.793423], [5.420795, 5.200201, 21.495919], [5.50159, 5.331659, 29.612219], [5.500353, 5.329388, 37.729206], [5.446096, 5.33472, 45.935751], [2.742814, 2.57079, 29.614217], [2.738363, 2.567388, 37.729206], [2.771829, 2.566489, 45.764731], [5.494227, 5.399692, 23.564589], [5.500358, 5.329402, 31.636362], [5.499988, 5.329243, 39.68156], [2.754686, 2.645051, 23.556534], [2.738358, 2.567402, 31.636362], [2.737017, 2.567356, 39.800137], [2.691535, 2.720214, 0.176922], [5.505281, 5.328364, 27.597245], [5.500358, 5.329402, 35.698258], [5.488942, 5.326801, 43.699364], [2.741457, 2.565345, 27.589499], [2.738358, 2.567402, 35.698258], [2.733972, 2.564507, 43.909725], [2.742064, 5.343389, 25.580659], [2.738368, 5.329425, 33.66731], [2.734316, 5.328384, 41.772793], [5.509667, 2.581862, 25.548492], [5.500348, 2.567425, 33.66731], [5.497616, 2.566217, 41.773008], [2.73179, 5.368968, 21.649201], [2.740965, 5.330728, 29.615177], [2.738348, 5.329379, 37.729206], [2.728402, 5.323366, 45.826559], [5.502588, 2.568971, 29.612627], [5.500368, 2.567379, 37.729206], [5.488275, 2.559094, 45.829714]]}}, "run_times": ["r²SCAN relaxation of a strained layer in the DFT code, 4 runs (20 atoms): 35 to 119 s each on 16 vCPUs (Intel Xeon).", "r²SCAN bands and permittivity of a strained layer in the DFT code, 2 runs (20 atoms): 29 to 223 s each on 16 vCPUs (AMD EPYC, Intel Xeon).", "r²SCAN, HSE06, dielectric-dependent hybrid and spin–orbit levels of a strained layer in the DFT code, 2 runs (20 atoms): 61 to 376 s each on 16 vCPUs (AMD EPYC, Intel Xeon).", "r²SCAN relaxation of the superlattice (120 atoms): 293 s on 16 vCPUs (AMD EPYC)."]}